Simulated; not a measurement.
{"property": "migration barrier of a dopant or an impurity", "host": "TiO2", "host_structure": "anatase", "guest": "Al", "defect": "interstitial Al", "charge": 3, "unpaired_electrons": 0, "choice_of_charge": "A rough first look in r²SCAN tried the charges +3 and +1, and set aside +1, for which it had no lowest form that held its carriers. This one was taken as the only one left. It needn't be the stable one at a given Fermi level.", "definition": "The highest point of the lowest path that was found on which the guest can travel without end in at least one direction, counted from the defect's lowest form (a form is a relaxed local minimum), at a fixed charge and spin. As for diffusion in equilibrium, the path needn't pass through that form, though a guest that starts there has to get out of it first. The guest may take a host atom's site while that atom stays beside it (within 3.3 Å for the lowest form, unless the path has a lower one, and about 4.7 Å on the way, or 0.3 Å more in the larger cell). It leaves out the energy to form the defect, and any trapping at others.", "method": "Plane-wave PAW DFT in our DFT code, on the host's r²SCAN lattice, with the supercell fixed and all atoms free. Forms were relaxed from many starts and joined by climbing-image elastic bands, in r²SCAN at 420 eV, in 96 sites with one mean-value k-point. The search then went on from its low forms and hops in 216 sites with one mean-value k-point. In all it took 59 relaxations and 37 bands in r²SCAN. r²SCAN's barrier is from single points on the deciding structures, at 520 eV with 2×2×2 k-points. HSE06's adds to each of those the change from r²SCAN to HSE06 in the 96-site cell, where both relaxed the forms and the bands. HSE06 had no search of its own. The barrier has no spin polarisation. Single points at 420 eV, with the searches' k-points, then tested the lowest form and the highest saddle against r²SCAN's triplet and, if that lay under 2.5 eV above, against a start with opposite spins. Warnings about magnetism can come from those. A charged cell has a uniform background, and no correction, which would nearly cancel in a barrier. There is no zero-point, thermal, spin–orbit or added dispersion term.", "known_errors": "Against measured barriers of interstitials, r²SCAN missed 13 in covalent semiconductors, mostly silicon, by 0.11 eV on average (at worst 0.75 too low); 5 of H, Li and He in TiO₂, SnO₂ and In₂O₃ by 0.42 eV on average (at worst 1.15 too low); and 10 loosely measured ones, most in nitrides, by 0.43 eV on average (at worst 1.15 too low). HSE06 did about as well. None was of a halogen or in HfO₂, ZrO₂ or Al₂O₃, and a measured barrier can include trapping or be along a harder direction. The search can miss a lower form or path. A second one, with other random starts and twice the effort, moved 3 of 97 barriers by over 0.1 eV. VASP, on the same structures, came within 0.02 eV of 18 r²SCAN barriers of closed-shell defects in hosts with a gap, on average, and 0.11 at worst.", "migration_barrier_eV": {"r2SCAN": 1.09, "HSE06": 1.11}, "r2SCAN_barrier_is_for_travel": "in all three dimensions", "directions": {"about": "These are r²SCAN's as relaxed, and those by extent count from form A. Directions and planes are in the conventional cell, and stand for their equivalents, which together may span more dimensions than one path does. All but the lowest had a lighter search, and so are upper bounds.", "r2SCAN_barriers_by_extent_of_travel_eV": {"in all three dimensions": 1.09}}, "path": {"about": "Structures and energies here are r²SCAN's as relaxed, before the final single points, and energies count from form A. A letter stands for all of a form's copies by symmetry, and a hop may be taken either way. Up to five of the lowest forms are listed, with those on the path. Other atoms than those named may lie well off their sites.", "forms": {"A": {"r2SCAN_energy_eV": 0.0, "is": "Al between the sites. Nearest to the guest are 5 O at 1.81 to 1.85 Å."}, "B": {"r2SCAN_energy_eV": 0.73, "is": "Al on a site of Ti, with a displaced Ti atom 2.8 Å from it. Nearest to the guest are 6 O at 1.82 to 1.99 Å."}, "C": {"r2SCAN_energy_eV": 0.93, "is": "Al between the sites. Nearest to the guest are 6 O at 1.83 to 1.95 Å."}, "D": {"r2SCAN_energy_eV": 2.63, "is": "Al between the sites. Nearest to the guest are 5 O at 1.78 to 1.95 Å."}}, "hops": [{"hop": 1, "between": ["C", "A"], "largest_moves": "Al by 1.2 Å", "r2SCAN_energies_along_it_eV": [0.93, 1.09, 0.85, 0.15, 0.0], "is_the_highest": true}], "a_sequence_of_hops_that_repeats": [1, 1], "at_the_highest_saddle": "Nearest to the guest are 4 O at 1.78 to 1.80 Å."}, "r2SCAN_as_relaxed_by_sites_in_the_supercell_eV": {"96": 1.06, "216": 1.09, "96, for the larger cell's form and saddle": 1.06}, "structures": {"about": "The cells are the host's r²SCAN ones. The atoms are those within 4.5 Å of the guest, in Å from it, as r²SCAN relaxed them. The saddle needn't lie beside the lowest form.", "space_group": "I4_1/amd (141)", "conventional_cell_ang": [[3.778, 0.0, 0.0], [0.0, 3.778, 0.0], [0.0, 0.0, 9.583]], "supercell_ang": [[0.0, 11.334, -9.583], [-11.334, 0.0, -9.583], [-11.334, 0.0, 9.583]], "lowest_form": ["Al 0.00 0.00 0.00", "O 0.00 -1.65 -0.73", "O 0.00 1.65 -0.73", "O 1.83 0.00 -0.07", "O -1.83 0.00 -0.07", "O 0.00 0.00 1.85", "Ti 1.99 0.00 2.00", "Ti -1.99 0.00 2.00", "Ti -2.03 -2.01 -0.43", "Ti 2.03 -2.01 -0.43", "Ti 2.03 2.01 -0.43", "Ti -2.03 2.01 -0.43", "O 1.99 -1.90 1.54", "O -1.99 -1.90 1.54", "O 1.99 1.90 1.54", "O -1.99 1.90 1.54", "O 0.00 0.00 -3.18", "Ti 0.00 1.90 -2.84", "Ti 0.00 -1.91 -2.84", "O 1.88 1.95 -2.38", "O -1.88 1.95 -2.38", "O -1.88 -1.96 -2.38", "O 1.88 -1.96 -2.38", "O -1.84 -3.80 -0.04", "O 1.84 -3.80 -0.04", "O 1.84 3.80 -0.04", "O -1.84 3.80 -0.04", "O 1.80 0.00 3.87", "O -1.80 0.00 3.87", "O -3.82 -1.88 -0.82", "O 3.82 -1.88 -0.82", "O 3.82 1.88 -0.82", "O -3.82 1.88 -0.82", "O 0.00 -3.73 2.37", "O 0.00 3.73 2.37", "Ti 0.00 0.00 4.50"], "highest_saddle": ["Al 0.00 0.00 0.00", "O 0.00 1.28 -1.24", "O 0.00 -0.61 1.69", "O -1.61 -0.62 -0.51", "O 1.61 -0.62 -0.51", "O 1.77 1.25 0.97", "O -1.77 1.25 0.97", "Ti 2.09 -0.68 1.54", "Ti -2.09 -0.68 1.54", "Ti 2.07 1.43 -1.00", "Ti -2.07 1.43 -1.00", "O 0.00 -2.57 -1.33", "Ti -1.91 -2.57 -0.95", "Ti 1.91 -2.57 -0.95", "O -2.01 -2.50 1.05", "O 2.01 -2.50 1.05", "Ti 0.00 1.29 -3.34", "O 0.00 3.18 1.84", "O 1.90 1.32 -2.91", "O -1.90 1.32 -2.91", "O 0.00 -0.61 -3.69", "O 1.99 3.20 -0.56", "O -1.99 3.20 -0.56", "Ti 0.00 -0.61 3.83", "O 1.90 -0.64 3.41", "O -1.90 -0.64 3.41", "Ti 1.89 3.17 1.46", "Ti -1.89 3.17 1.46", "Ti 0.00 -2.53 -3.32", "O 3.84 1.18 -1.33", "O -3.84 1.18 -1.33", "O 1.89 -2.53 -2.91", "O -1.89 -2.53 -2.91", "O 3.86 -0.53 1.85", "O -3.86 -0.53 1.85", "O 0.00 1.27 4.21"]}, "warnings_in_any_run_including_those_set_aside": {"cutoff_below_recommended": "The cutoff of 420 eV is below the recommended 500 eV.", "neb_end_point": "The first end point is at least 0.854 eV higher than another geometry on the same side of the energy maximum, so the barrier from this end point is underestimated.", "lost_moment": "An atom or the cell lost its initial magnetic moment."}, "run_times": ["a first look at one charge, with several r²SCAN relaxations side by side, in our DFT code (97 atoms): 182 s on 16 vCPUs (AMD EPYC).", "a stretch of the search, which is many r²SCAN relaxations and elastic bands, in our DFT code, 2 runs (97 to 217 atoms): 1,186 to 4,361 s each on 16 vCPUs (AMD EPYC).", "r²SCAN single point, in our DFT code, 2 runs (97 atoms): 25 to 35 s each on 16 vCPUs (AMD EPYC, Intel Xeon).", "r²SCAN single point, at the higher cutoff and on the finer mesh, in our DFT code, 2 runs (217 atoms): 160 to 217 s each on 16 vCPUs (AMD EPYC).", "relaxations in r²SCAN and then in HSE06, in our DFT code (97 atoms): 104 s on 16 vCPUs (AMD EPYC).", "elastic bands in r²SCAN and then in HSE06, with their ends' relaxations, in our DFT code (97 atoms): 340 s on 16 vCPUs (AMD EPYC).", "HSE06 single point, in our DFT code (97 atoms): 87 s on 16 vCPUs (AMD EPYC).", "r²SCAN single points that test a closed shell against spin-polarised states, in our DFT code, 3 runs (97 to 217 atoms): 54 to 263 s each on 16 vCPUs (AMD EPYC)."]}